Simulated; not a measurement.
{"formula": "La2Mo2O9", "space_group": "P1", "property": "Raman spectrum", "method": {"name": "harmonic modes at Γ, from force constants, Born charges and Raman tensors by perturbation theory in r²SCAN, with Placzek's formula for a powder's areas at 532 nm and 300 K, off resonance", "program": "The DFT code, with our own scripts for the modes, their symmetries and their areas", "known_error": "In our tests on 40 insulators, half of 110 measured Raman lines were met within 1.4%, and nine in ten within 7%; the line of largest area was the one that is measured strongest in 8 of 10 crystals (whose spectra we took from memory), and no efficiency was set against a measured one."}, "notes": ["Strongest means of largest area. Widths aren't calculated, and a narrow line may stand taller.", "Only a few kinds of bond are examined in naming a mode's motion, so it may also stretch others.", "Stability away from Γ wasn't calculated.", "The remaining notes are on the crystal's structure and ground state.", "In a wide-gap oxide of Ti, V, Nb, Ta, Mo or W, the gap in r²SCAN is typically 0 to 15% below the measured edge of absorption, by our tests."], "caution": "Some of these results are doubtful; see the notes after them.", "structure": {"cell": {"a": 7.049, "b": 7.21, "c": 7.323, "alpha": 93.56, "beta": 90.48, "gamma": 88.6}, "sites": [["La", "1a", 0, 0, 0], ["La", "1a", 0.2243, 0.4189, 0.3032], ["La", "1a", 0.5139, 0.2349, 0.8321], ["La", "1a", 0.744, 0.7601, 0.5812], ["Mo", "1a", 0.0463, 0.4173, 0.7728], ["Mo", "1a", 0.1914, 0.9126, 0.4744], ["Mo", "1a", 0.5294, 0.7876, 0.0215], ["Mo", "1a", 0.7017, 0.2966, 0.3609], ["O", "1a", 0.0478, 0.0057, 0.6553], ["O", "1a", 0.1965, 0.3296, 0.9676], ["O", "1a", 0.212, 0.0704, 0.3015], ["O", "1a", 0.2578, 0.3506, 0.6272], ["O", "1a", 0.3657, 0.681, 0.1657], ["O", "1a", 0.3533, 0.9614, 0.9479], ["O", "1a", 0.4094, 0.8444, 0.5642], ["O", "1a", 0.5364, 0.256, 0.1753], ["O", "1a", 0.5798, 0.5974, 0.8576], ["O", "1a", 0.5673, 0.4993, 0.4459], ["O", "1a", 0.6667, 0.1195, 0.5116], ["O", "1a", 0.7178, 0.8383, 0.1839], ["O", "1a", 0.7033, 0.9432, 0.8522], ["O", "1a", 0.8563, 0.2843, 0.8597], ["O", "1a", 0.9132, 0.2711, 0.2247], ["O", "1a", 0.9069, 0.4335, 0.5476], ["O", "1a", 1.02, 0.6583, 0.8346], ["O", "1a", 1.0519, 0.7246, 0.3853]], "relaxed_in": "r²SCAN", "starting_structure": "a calculated one from the Materials Project"}, "values": {"lines_allowed_by_symmetry": 75, "strongest_line_cm-1": 850, "strongest_line_percent_of_area": 6, "strongest_line_efficiency_1e-9_per_cm_per_sr": 130, "total_efficiency_1e-9_per_cm_per_sr": 2100, "lines": [{"frequency_cm-1": 59, "symmetry": "A", "area_percent_of_strongest": 28, "kinetic_energy_and_motion": "O 37%, La 31%, Mo 31%"}, {"frequency_cm-1": 65, "symmetry": "A", "area_percent_of_strongest": 30, "kinetic_energy_and_motion": "La 59%, O 32%"}, {"frequency_cm-1": 73, "symmetry": "A", "area_percent_of_strongest": 28, "kinetic_energy_and_motion": "La 69%, Mo 18%"}, {"frequency_cm-1": 80, "symmetry": "A", "area_percent_of_strongest": 14, "kinetic_energy_and_motion": "La 67%, Mo 17%, O 16%"}, {"frequency_cm-1": 84, "symmetry": "A", "area_percent_of_strongest": 53, "kinetic_energy_and_motion": "La 40%, O 34%, Mo 26%"}, {"frequency_cm-1": 87, "symmetry": "A", "area_percent_of_strongest": 24, "kinetic_energy_and_motion": "La 56%, O 29%"}, {"frequency_cm-1": 92, "symmetry": "A", "area_percent_of_strongest": 32, "kinetic_energy_and_motion": "La 65%, O 27%"}, {"frequency_cm-1": 96, "symmetry": "A", "area_percent_of_strongest": 19, "kinetic_energy_and_motion": "Mo 34%, La 34%, O 31%"}, {"frequency_cm-1": 99, "symmetry": "A", "area_percent_of_strongest": 23, "kinetic_energy_and_motion": "O 40%, Mo 31%, La 29%"}, {"frequency_cm-1": 107, "symmetry": "A", "area_percent_of_strongest": 18, "kinetic_energy_and_motion": "O 54%, Mo 30%, La 16%"}, {"frequency_cm-1": 110, "symmetry": "A", "area_percent_of_strongest": 8, "kinetic_energy_and_motion": "La 67%, Mo 17%, O 16%"}, {"frequency_cm-1": 112, "symmetry": "A", "area_percent_of_strongest": 9, "kinetic_energy_and_motion": "La 71%, O 16%"}, {"frequency_cm-1": 118, "symmetry": "A", "area_percent_of_strongest": 8, "kinetic_energy_and_motion": "La 42%, O 41%, Mo 18%"}, {"frequency_cm-1": 129, "symmetry": "A", "area_percent_of_strongest": 16, "kinetic_energy_and_motion": "La 41%, O 38%, Mo 21%"}, {"frequency_cm-1": 136, "symmetry": "A", "area_percent_of_strongest": 8, "kinetic_energy_and_motion": "O 55%, Mo 33%"}, {"frequency_cm-1": 140, "symmetry": "A", "area_percent_of_strongest": 7, "kinetic_energy_and_motion": "O 35%, Mo 34%, La 31%"}, {"frequency_cm-1": 144, "symmetry": "A", "area_percent_of_strongest": 10, "kinetic_energy_and_motion": "O 53%, La 25%, Mo 22%"}, {"frequency_cm-1": 147, "symmetry": "A", "area_percent_of_strongest": 9, "kinetic_energy_and_motion": "O 51%, La 25%, Mo 24%"}, {"frequency_cm-1": 156, "symmetry": "A", "area_percent_of_strongest": 6, "kinetic_energy_and_motion": "La 44%, O 41%, Mo 16%"}, {"frequency_cm-1": 160, "symmetry": "A", "area_percent_of_strongest": 13, "kinetic_energy_and_motion": "O 46%, La 31%, Mo 23%"}, {"frequency_cm-1": 165, "symmetry": "A", "area_percent_of_strongest": 6, "kinetic_energy_and_motion": "O 48%, Mo 30%, La 22%"}, {"frequency_cm-1": 173, "symmetry": "A", "area_percent_of_strongest": 6, "kinetic_energy_and_motion": "O 57%, La 30%"}, {"frequency_cm-1": 177, "symmetry": "A", "area_percent_of_strongest": 6, "kinetic_energy_and_motion": "O 60%, Mo 23%, La 18%"}, {"frequency_cm-1": 181, "symmetry": "A", "area_percent_of_strongest": 5, "kinetic_energy_and_motion": "O 58%, La 25%, Mo 17%"}, {"frequency_cm-1": 188, "symmetry": "A", "area_percent_of_strongest": 11, "kinetic_energy_and_motion": "O 63%, Mo 22%, La 15%"}, {"frequency_cm-1": 190, "symmetry": "A", "area_percent_of_strongest": 7, "kinetic_energy_and_motion": "O 60%, Mo 26%"}, {"frequency_cm-1": 199, "symmetry": "A", "area_percent_of_strongest": 4, "kinetic_energy_and_motion": "O 74%"}, {"frequency_cm-1": 202, "symmetry": "A", "area_percent_of_strongest": 9, "kinetic_energy_and_motion": "O 81%"}, {"frequency_cm-1": 215, "symmetry": "A", "area_percent_of_strongest": 12, "kinetic_energy_and_motion": "O 67%, Mo 19%"}, {"frequency_cm-1": 229, "symmetry": "A", "area_percent_of_strongest": 7, "kinetic_energy_and_motion": "O 83%"}, {"frequency_cm-1": 239, "symmetry": "A", "area_percent_of_strongest": 10, "kinetic_energy_and_motion": "O 90%"}, {"frequency_cm-1": 240, "symmetry": "A", "area_percent_of_strongest": 11, "kinetic_energy_and_motion": "O 73%, Mo 17%"}, {"frequency_cm-1": 250, "symmetry": "A", "area_percent_of_strongest": 5, "kinetic_energy_and_motion": "O 94%"}, {"frequency_cm-1": 264, "symmetry": "A", "area_percent_of_strongest": 36, "kinetic_energy_and_motion": "O 93%"}, {"frequency_cm-1": 268, "symmetry": "A", "area_percent_of_strongest": 19, "kinetic_energy_and_motion": "O 88%"}, {"frequency_cm-1": 272, "symmetry": "A", "area_percent_of_strongest": 13, "kinetic_energy_and_motion": "O 84%"}, {"frequency_cm-1": 281, "symmetry": "A", "area_percent_of_strongest": 32, "kinetic_energy_and_motion": "O 91%"}, {"frequency_cm-1": 304, "symmetry": "A", "area_percent_of_strongest": 25, "kinetic_energy_and_motion": "O 92%"}, {"frequency_cm-1": 311, "symmetry": "A", "area_percent_of_strongest": 22, "kinetic_energy_and_motion": "O 77%, Mo 20%"}, {"frequency_cm-1": 315, "symmetry": "A", "area_percent_of_strongest": 23, "kinetic_energy_and_motion": "O 94%"}, {"frequency_cm-1": 322, "symmetry": "A", "area_percent_of_strongest": 14, "kinetic_energy_and_motion": "O 84%"}, {"frequency_cm-1": 328, "symmetry": "A", "area_percent_of_strongest": 17, "kinetic_energy_and_motion": "O 73%, Mo 23%"}, {"frequency_cm-1": 337, "symmetry": "A", "area_percent_of_strongest": 27, "kinetic_energy_and_motion": "O 93%"}, {"frequency_cm-1": 342, "symmetry": "A", "area_percent_of_strongest": 36, "kinetic_energy_and_motion": "O 93%"}, {"frequency_cm-1": 346, "symmetry": "A", "area_percent_of_strongest": 34, "kinetic_energy_and_motion": "O 88%"}, {"frequency_cm-1": 353, "symmetry": "A", "area_percent_of_strongest": 26, "kinetic_energy_and_motion": "O 88%"}, {"frequency_cm-1": 361, "symmetry": "A", "area_percent_of_strongest": 31, "kinetic_energy_and_motion": "O 89%"}, {"frequency_cm-1": 366, "symmetry": "A", "area_percent_of_strongest": 12, "kinetic_energy_and_motion": "O 90%"}, {"frequency_cm-1": 370, "symmetry": "A", "area_percent_of_strongest": 19, "kinetic_energy_and_motion": "O 87%"}, {"frequency_cm-1": 391, "symmetry": "A", "area_percent_of_strongest": 15, "kinetic_energy_and_motion": "O 89%"}, {"frequency_cm-1": 395, "symmetry": "A", "area_percent_of_strongest": 10, "kinetic_energy_and_motion": "O 79%, Mo 20%"}, {"frequency_cm-1": 410, "symmetry": "A", "area_percent_of_strongest": 36, "kinetic_energy_and_motion": "O 92%"}, {"frequency_cm-1": 431, "symmetry": "A", "area_percent_of_strongest": 16, "kinetic_energy_and_motion": "O 89%"}, {"frequency_cm-1": 449, "symmetry": "A", "area_percent_of_strongest": 31, "kinetic_energy_and_motion": "O 97%"}, {"frequency_cm-1": 468, "symmetry": "A", "area_percent_of_strongest": 38, "kinetic_energy_and_motion": "O 98%"}, {"frequency_cm-1": 478, "symmetry": "A", "area_percent_of_strongest": 13, "kinetic_energy_and_motion": "O 95%"}, {"frequency_cm-1": 490, "symmetry": "A", "area_percent_of_strongest": 13, "kinetic_energy_and_motion": "O 97%"}, {"frequency_cm-1": 513, "symmetry": "A", "area_percent_of_strongest": 9, "kinetic_energy_and_motion": "O 97%"}, {"frequency_cm-1": 563, "symmetry": "A", "area_percent_of_strongest": 6, "kinetic_energy_and_motion": "O 93%; stretches Mo–O"}, {"frequency_cm-1": 596, "symmetry": "A", "area_percent_of_strongest": 14, "kinetic_energy_and_motion": "O 96%; stretches Mo–O"}, {"frequency_cm-1": 668, "symmetry": "A", "area_percent_of_strongest": 13, "kinetic_energy_and_motion": "O 84%, Mo 15%; stretches Mo–O"}, {"frequency_cm-1": 676, "symmetry": "A", "area_percent_of_strongest": 10, "kinetic_energy_and_motion": "O 81%, Mo 18%; stretches Mo–O"}, {"frequency_cm-1": 733, "symmetry": "A", "area_percent_of_strongest": 19, "kinetic_energy_and_motion": "O 81%, Mo 19%; stretches Mo–O"}, {"frequency_cm-1": 743, "symmetry": "A", "area_percent_of_strongest": 11, "kinetic_energy_and_motion": "O 86%; stretches Mo–O"}, {"frequency_cm-1": 752, "symmetry": "A", "area_percent_of_strongest": 11, "kinetic_energy_and_motion": "O 82%, Mo 18%; stretches Mo–O"}, {"frequency_cm-1": 762, "symmetry": "A", "area_percent_of_strongest": 12, "kinetic_energy_and_motion": "O 78%, Mo 21%; stretches Mo–O"}, {"frequency_cm-1": 780, "symmetry": "A", "area_percent_of_strongest": 16, "kinetic_energy_and_motion": "O 83%, Mo 17%; stretches Mo–O"}, {"frequency_cm-1": 815, "symmetry": "A", "area_percent_of_strongest": 15, "kinetic_energy_and_motion": "O 81%, Mo 19%; stretches Mo–O"}, {"frequency_cm-1": 824, "symmetry": "A", "area_percent_of_strongest": 9, "kinetic_energy_and_motion": "O 82%, Mo 18%; stretches Mo–O"}, {"frequency_cm-1": 850, "symmetry": "A", "area_percent_of_strongest": 100, "kinetic_energy_and_motion": "O 94%; stretches Mo–O"}, {"frequency_cm-1": 856, "symmetry": "A", "area_percent_of_strongest": 67, "kinetic_energy_and_motion": "O 93%; stretches Mo–O"}, {"frequency_cm-1": 861, "symmetry": "A", "area_percent_of_strongest": 20, "kinetic_energy_and_motion": "O 87%; stretches Mo–O"}, {"frequency_cm-1": 888, "symmetry": "A", "area_percent_of_strongest": 58, "kinetic_energy_and_motion": "O 88%; stretches Mo–O"}, {"frequency_cm-1": 898, "symmetry": "A", "area_percent_of_strongest": 60, "kinetic_energy_and_motion": "O 93%; stretches Mo–O"}, {"frequency_cm-1": 953, "symmetry": "A", "area_percent_of_strongest": 95, "kinetic_energy_and_motion": "O 97%; stretches Mo–O"}], "optical_modes_by_where_symmetry_allows_them": {"Raman and infrared": "75A"}, "mean_electronic_permittivity": 4.37}, "ground_state": {"method": "r²SCAN", "program": "dft", "energy_above_hull_meV_per_atom": 18, "magnetic_order": "none"}, "notes_on_the_results": {"notes": ["The line at 953 cm⁻¹ is 95% as strong as the strongest, so a small error could make them change places.", "In the vibration at 850 cm⁻¹, with the largest move of an atom taken as 0.1 Å, the first-order changes of length include −0.08 to +0.10 Å for Mo–O (1.74 to 1.92 Å long, and changing most at 1.79) and −0.09 to +0.04 Å for La–O (2.33 to 2.79 Å long, and changing most at 2.43).", "For the three strongest lines, the sites with at least 15% of the kinetic energy are: O5 (18%) in the A line at 850 cm⁻¹; O7 (58%) and O1 (16%) in the A line at 953 cm⁻¹; O17 (34%) in the A line at 856 cm⁻¹. An element's sites are numbered in the structure's order.", "Polar modes are given at their transverse frequencies, with only the Raman area that is scattered within about 15 cm⁻¹ of those. Their longitudinal and oblique waves scatter at other frequencies, up to 964 cm⁻¹, and are left out of the lines, the total and the shares.", "The remaining notes are on the crystal's structure and ground state.", "The crystal's relaxation moved far from the starting structure.", "Another structure of this formula, one built by analogy in space group P-1, lies 18 meV per atom below the crystal."]}, "run_times": {"this_property": ["r²SCAN DFPT Γ-point phonons, permittivity and Born charges with their ground state (26 atoms, 36 k-points, further k-points of its own for the field's response): 2.7 min on 16 vCPUs (Intel Xeon).", "r²SCAN DFPT Raman tensors and χ⁽²⁾ with their ground state (26 atoms, 3×3×3 k-mesh, further k-points of its own for the field's response): 3.8 min on 16 vCPUs (AMD EPYC).", "Together these used 1.7 vCPU-hours."]}}